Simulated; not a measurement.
{"formula": "RbNpCl6", "space_group": "P-31c", "property": "refractive index and optical absorption", "method": {"name": "r²SCAN+rVV10 by independent particles, moved to HSE06's gap, without excitons, local fields, phonons or spin–orbit coupling", "program": "dft", "known_error": "In our test on PbTe, whose gap spin–orbit coupling nearly closes, this method falsely made it a solar cell of 28% efficiency."}, "notes": ["Spin–orbit coupling, which is left out, splits a partly filled f shell, and may change the gap and this spectrum markedly.", "The onsets share the error of HSE06's gap. We have no test on such magnets, and in our tests on four magnetic dioxides of actinides HSE06 missed the measured gap by 0.3 eV on average.", "The remaining notes are on the crystal's structure and ground state.", "A partly filled 5f shell has several states in r²SCAN, and a calculation can end in one that is up to 0.1 eV per atom above the lowest, with another gap and another ranking of the magnetic orders.", "The ground state's moments on neptunium are the spins alone, without the orbital moments that spin–orbit coupling brings. The real moments on neptunium, and their order, may be quite different, or they may vanish.", "r²SCAN puts the filled 5f levels of neptunium too high and the empty ones too low, so the real gap may be much wider than r²SCAN's, as it was by 1.5 to 2 eV in our tests of three dioxides.", "The ground state's two gaps alone don't show whether spin–orbit coupling has inverted the bands.", "With spin–orbit coupling a gap in r²SCAN+rVV10 is usually too narrow, unless the bands are inverted, so it needn't be nearer the real one than the gap without.", "r²SCAN+rVV10 can choose the wrong magnetic order, or give one to a crystal that really has none."], "caution": "Some of these results are doubtful; see the notes after them.", "values": {"refractive_index_at_long_wavelengths": 1.79, "electronic_permittivity": 3.21, "refractive_index_at_589_nm": 1.86, "refractive_index_at_589_nm_by_polarisation": {"across c": 1.87, "along c": 1.83}, "birefringence_at_long_wavelengths": 0.023, "birefringence_at_589_nm": 0.033, "abbe_number": null, "onset_of_direct_absorption_at_1_per_μm_eV": 2.76, "onset_above_band_gap_eV": 0.06, "onset_of_direct_absorption_at_10_per_μm_eV": 3.77, "direct_absorption_at_589_nm_per_μm": 0, "efficiency_of_an_ideal_solar_cell_0.5_μm_thick_by_direct_absorption_percent": 4.3}, "structure": {"cell": {"a": 6.836, "c": 12.707}, "sites": [["Rb", "2c", "1/3", "2/3", 0.25], ["Np", "2b", 0, 0, 0], ["Cl", "12i", 0.0793, 0.3317, 0.6149]], "relaxed_in": "r²SCAN+rVV10", "starting_structure": "a calculated one from the Alexandria database"}, "ground_state": {"method": "r²SCAN+rVV10", "program": "dft", "energy_above_hull_meV_per_atom": 26, "magnetic_order": "antiferromagnetic", "kind_of_order_is_decided_in_this_method": false}, "notes_on_the_results": {"notes": ["Spin–orbit coupling takes much of r²SCAN+rVV10's gap, so this spectrum, which lacks it, may be far from the real one.", "Every transition is moved up by 1.64 eV, which makes the least direct gap 2.73 eV, as in HSE06. The band gap in HSE06 is 2.70 eV, and without phonons nothing is absorbed between the two.", "The transition across r²SCAN+rVV10's least direct gap, at L, is forbidden or nearly so: its Kane energy 2|p|²/m is under 0.01 eV. No transition at that point up to 3.0 eV higher has a mean Kane energy of 1 eV.", "Some polarisation reaches 1 per μm at 2.74 eV, but from 3.10 to 3.62 eV none does, and only at 3.66 eV do they all. By axis, it is first reached at 2.74 eV across c and 3.66 eV along c. In between, the strongest absorption falls back to 0.02 per μm, at 3.47 eV.", "Up to 10 eV, the mean ε₂, smoothed by 0.1 eV, has 6 peaks, of which the lowest in energy and the most prominent are 0.22 at 3.0 eV, 2.8 at 3.9 eV, 3.3 at 6.0 eV and 3.2 at 8.9 eV.", "The mean index rises by 0.0626 from 656 to 486 nm, for an Abbe number of 13.7, which doesn't count, since the crystal absorbs at or near those wavelengths.", "Sunlight (AM1.5G) offers 4.0 mA/cm² above the band gap of 2.70 eV, of which a film 500 nm thick on a mirror, with no reflection at its front, absorbs 1.9. With only the radiative loss of a perfect absorber with that gap, a film's efficiency would be 4.3%. That is as uncertain as the absorption near the edge.", "The shift exceeds the gap that it corrects, so the strength of the absorption near the edge is uncertain. Where that absorption is strong, the index is uncertain too, even at long wavelengths. In a magnet one shift for all transitions is crude, and those within an ion's own shell, which colour many such crystals, are missing. With Np, spin–orbit coupling could lower the edge by anything from almost nothing to about 1.2 eV, and no value from this spectrum is corrected for that. If p, d or f levels of Np form a band edge, spin–orbit coupling mixes them, which can brighten a weak or forbidden transition, though not one that parity forbids, and can shrink the spread between polarisations. r²SCAN+rVV10 misplaces the f levels of Np, so the transitions from or to them are unreliable.", "A weaker band lies below the main absorption, and the onset at 1 per μm may be either's.", "The remaining notes are on the crystal's structure and ground state.", "The magnetic order is undecided, since the lowest states are too close to rank with confidence.", "The gap depends on the order: in r²SCAN+rVV10 and on the same k-points, another state, with a net moment of 2.0 μB per formula unit, has a gap that is 0.06 eV narrower."]}, "run_times": {"this_property": ["HSE06 single point with band energies (16 atoms, 18 k-points, bands at 3 k-points, spin-polarised): 5.6 min on 16 vCPUs (Intel Xeon).", "HSE06 single point with band energies (16 atoms, 18 k-points, bands at 3 k-points, spin-polarised): 8.0 min on 32 vCPUs (Intel Xeon).", "PBEsol+U single point, 2 runs (16 atoms, 12 k-points, spin-polarised): 25 to 34 s each on 4 vCPUs (Intel Xeon).", "PBEsol+U search for the lowest filling of the orbitals (16 atoms, 12 k-points, spin-polarised, light settings): 5.6 min on 4 vCPUs (Intel Xeon).", "r²SCAN+rVV10 single point with independent-particle optics, 2 runs (16 atoms, 75 k-points, spin-polarised): 43 s (1 k-point for the optics, 51 empty bands) and 4.7 min (113 empty bands, k·p interpolation between the k-points) on 16 vCPUs (Intel Xeon).", "Together these used 7.6 vCPU-hours."]}}